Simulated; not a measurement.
{"material": "amorphous Y₀.₉Si₀.₁O₁.₅₅ on monolayer MoS₂", "family": "amorphous insulators on monolayer channels", "design": {"channel": "MoS2", "host": "Y", "guest": "Si", "share": 0.1, "nitrogen": 0}, "what": "one periodic stack of partly crystallised Y₀.₉Si₀.₁O₁.₅₅ and monolayer MoS₂, with two interfaces", "formula": "Mo12Y38H8O69S24Si4", "method": "A stack is periodic, with one perfect trigonal prismatic sheet of 12 formula units between the two faces of a film of the insulator. The film was melted and quenched alone by the learned potential PET-MAD, with every mass set to 25 u, and four hydrogens on each face, which extra anions balance (two H₂O in an oxide). Restraints kept it within 21 Å, the anions apart, and each hydrogen on an anion near its face. That potential, with D3's dispersion, laid the sheet on the film and set the stack's height. Then r²SCAN+rVV10 relaxed its atoms for up to about eight steps at Γ, and r²SCAN at one other k-point lined up the sheet and the film's middle by the potentials at their atoms. The insulator's edges are medians over 6 cells of the glass alone, which PET-MAD quenched and r²SCAN relaxed. They are from PBE0 with 1/ε∞ of exact exchange, in one snapshot of PET-MAD's zero-point and 300 K vibrations. The sheet is cut from the 2H crystal, as r²SCAN+rVV10 relaxes that. Its edges are the free sheet's in HSE06, each moved as spin–orbit coupling moves r²SCAN's. The code is our DFT code, but for the crystal, the spin–orbit shifts and the glass's ε∞, which are VASP's.", "check_against_measurements": {"summary": "This method failed its check, against 20 barriers for holes by photoemission on MoS₂ and WS₂ of one or more layers. A change of insulator was 1.31 eV off (root mean square), where 0.5 was allowed and predicting no change gives 1.28. The values were 1.0 eV off, and the worst, one each of TiO₂ and ZnO, 2.5 eV. Three changes of channel on silica were 0.95 eV off, against 0.57. Six conduction edges by internal photoemission were from 0.4 eV too low to 1.4 eV too high. These figures are from before hydrogen was tethered to the anions in the melt. The channel's gap, which the barrier for electrons subtracts, is unchecked, as are the density, the permittivity and the bonds.", "properties": {}}, "caveats": ["The barriers rest on the dipoles of the film's faces, which the potential and the assumed amount of hydrogen set, and the standard errors leave that out. The potential feels no long-range field, and nothing keeps a film unpolarised. So a stack's barriers are for the film's middle, between faces whose own can differ by 2 eV. An insulator that is grown on a sheet may meet it quite differently, and its screening of the sheet's gap isn't included.", "A stack has a gap if r²SCAN gives it over 0.3 eV at its one k-point. The others are averaged in, and the mean is unsound if they are the majority.", "By our own rule, a cell is partly crystallised if its cations' strongest Bragg peak is over half a perfect crystal's. Glassy ones have 0.15 to 0.4 of it, and some lie between.", "The hybrid's gaps of these glasses can miss those of real films by about 2 eV either way. Silica's is 9.9 eV against a measured 8.9 (Afanas'ev and Stesmans, 2000).", "The quick quench leaves defects in some films, such as molecules of water, or silicon with under four anions."], "this_stack": {"electron_barrier_ev": 3.339, "hole_barrier_ev": 0.598, "r2scan_gap_at_one_k_point_ev": 1.407}, "mean_of_all_stacks": {"electron_barrier_ev": 3.695, "hole_barrier_ev": 0.24, "percent_with_a_gap": 100.0}, "partly_crystallised": true, "strongest_bragg_peak_of_the_cations": 0.702, "closest_pair_across_without_hydrogen": {"atoms": "S–O", "angstrom": 2.77}, "hydrogens_on_no_anion": 0, "oxygens_with_two_or_more_hydrogens": 0, "silicons_with_under_four_anions": 0, "quench_ps": 14.4, "structure_from_learned_potential": {"lattice_angstrom": [[11.0, 0.0, 0.0], [-5.5, 9.526, 0.0], [0.0, 0.0, 24.391]], "sites_fractional": [["Mo", 0.1544, 0.6598, 0.0593], ["S", 0.8233, 0.3289, 0.9939], ["S", 0.8174, 0.3232, 0.1209], ["Mo", 0.3212, 0.9936, 0.0583], ["S", 0.9881, 0.6607, 0.996], ["S", 0.9878, 0.6586, 0.1236], ["Mo", 0.1552, 0.1595, 0.0589], ["S", 0.8223, 0.8243, 0.9959], ["S", 0.8226, 0.8285, 0.1243], ["Mo", 0.3223, 0.4924, 0.0598], ["S", 0.9896, 0.1595, 0.9943], ["S", 0.9874, 0.1597, 0.1222], ["Mo", 0.4873, 0.8248, 0.0578], ["S", 0.1553, 0.4928, 0.9959], ["S", 0.1542, 0.4928, 0.1228], ["Mo", 0.4884, 0.3265, 0.0589], ["S", 0.1528, 0.9917, 0.9955], ["S", 0.1562, 0.9939, 0.1229], ["Mo", 0.6573, 0.6603, 0.0607], ["S", 0.322, 0.3272, 0.9953], ["S", 0.3221, 0.3258, 0.1229], ["Mo", 0.8234, 0.9922, 0.0581], ["S", 0.4918, 0.6572, 0.9968], ["S", 0.4886, 0.6615, 0.1235], ["Mo", 0.6536, 0.1599, 0.056], ["S", 0.3196, 0.8257, 0.995], ["S", 0.3228, 0.8278, 0.1222], ["Mo", 0.8213, 0.4932, 0.0591], ["S", 0.4859, 0.1608, 0.9934], ["S", 0.4892, 0.1592, 0.1214], ["Mo", 0.9879, 0.8264, 0.0602], ["S", 0.656, 0.4949, 0.9961], ["S", 0.6551, 0.4918, 0.1236], ["Mo", 0.9874, 0.3252, 0.0585], ["S", 0.6555, 0.991, 0.9936], ["S", 0.6544, 0.9938, 0.1185], ["Y", 0.6902, 0.4778, 0.4872], ["O", 0.828, 0.4791, 0.6644], ["O", 0.6641, 0.712, 0.4761], ["O", 0.25, 0.6718, 0.6094], ["O", 0.9903, 0.5356, 0.3545], ["O", 0.1221, 0.4856, 0.6966], ["O", 0.1515, 0.203, 0.7271], ["O", 0.2169, 0.0229, 0.542], ["Y", 0.8412, 0.8389, 0.2888], ["O", 0.7351, 0.3187, 0.4397], ["Y", 0.8433, 0.4681, 0.2891], ["O", 0.0491, 0.2877, 0.334], ["Y", 0.1116, 0.5123, 0.7885], ["O", 0.7849, 0.7312, 0.3698], ["O", 0.0641, 0.8037, 0.6093], ["Y", 0.8635, 0.1658, 0.2799], ["O", 0.7674, 0.1674, 0.6824], ["O", 0.4529, 0.4574, 0.5452], ["Y", 0.2556, 0.9138, 0.3081], ["Y", 0.3092, 0.8966, 0.5832], ["Y", 0.2331, 0.0369, 0.45], ["O", 0.5308, 0.3544, 0.6438], ["Y", 0.2086, 0.2196, 0.3138], ["O", 0.4634, 0.082, 0.4514], ["O", 0.9586, 0.2616, 0.7779], ["Y", 0.0723, 0.0055, 0.6367], ["O", 0.3038, 0.0779, 0.644], ["O", 0.0089, 0.784, 0.2996], ["O", 0.7361, 0.697, 0.6976], ["O", 0.5428, 0.0329, 0.5879], ["O", 0.1002, 0.4153, 0.5396], ["Y", 0.5678, 0.5584, 0.3449], ["O", 0.4095, 0.5242, 0.6626], ["O", 0.4181, 0.1294, 0.7367], ["O", 0.7712, 0.2644, 0.3295], ["Si", 0.7929, 0.8181, 0.8277], ["O", 0.607, 0.8462, 0.6867], ["O", 0.637, 0.418, 0.3147], ["Y", 0.015, 0.1897, 0.5273], ["O", 0.2365, 0.0739, 0.8309], ["O", 0.8767, 0.9802, 0.6782], ["O", 0.6037, 0.2932, 0.5429], ["O", 0.5278, 0.4227, 0.423], ["Y", 0.7137, 0.985, 0.6104], ["O", 0.2988, 0.7418, 0.2857], ["O", 0.4772, 0.9943, 0.3454], ["O", 0.3881, 0.6402, 0.4987], ["O", 0.3394, 0.6241, 0.7741], ["O", 0.6959, 0.3218, 0.7855], ["Y", 0.0495, 0.6338, 0.6631], ["Y", 0.7725, 0.5271, 0.7473], ["Y", 0.4432, 0.5718, 0.8351], ["O", 0.9173, 0.9736, 0.5676], ["Y", 0.5573, 0.2253, 0.3734], ["O", 0.775, 0.6151, 0.5599], ["Y", 0.0782, 0.8344, 0.8079], ["Y", 0.6605, 0.1428, 0.5008], ["O", 0.6635, 0.0126, 0.2396], ["O", 0.3235, 0.8684, 0.6883], ["Y", 0.2175, 0.5513, 0.3391], ["O", 0.5986, 0.9038, 0.4823], ["Y", 0.0973, 0.16, 0.8136], ["O", 0.4448, 0.708, 0.3762], ["O", 0.6504, 0.7379, 0.8615], ["Y", 0.292, 0.4996, 0.584], ["Y", 0.9762, 0.7203, 0.3905], ["O", 0.1698, 0.2466, 0.6111], ["O", 0.824, 0.192, 0.5699], ["O", 0.203, 0.3789, 0.8486], ["O", 0.2035, 0.8429, 0.3937], ["O", 0.6212, 0.7069, 0.2758], ["O", 0.148, 0.698, 0.8454], ["Y", 0.4639, 0.2015, 0.8187], ["O", 0.9424, 0.3777, 0.2359], ["O", 0.841, 0.7075, 0.8061], ["O", 0.5504, 0.0514, 0.8308], ["O", 0.2618, 0.815, 0.4997], ["Y", 0.6852, 0.2757, 0.6251], ["Y", 0.1245, 0.5935, 0.4949], ["Y", 0.7303, 0.1509, 0.7698], ["Y", 0.3738, 0.3267, 0.7048], ["O", 0.1375, 0.9287, 0.7238], ["O", 0.9926, 0.9081, 0.4464], ["O", 0.0048, 0.6266, 0.7527], ["Y", 0.3786, 0.6976, 0.6916], ["O", 0.2874, 0.1071, 0.2559], ["O", 0.756, 0.8913, 0.7744], ["O", 0.1569, 0.4868, 0.4258], ["Si", 0.5574, 0.7476, 0.5093], ["Y", 0.5295, 0.8434, 0.3003], ["O", 0.7805, 0.9737, 0.3371], ["O", 0.9443, 0.9484, 0.8472], ["O", 0.3316, 0.6316, 0.8926], ["Y", 0.9234, 0.3238, 0.4], ["Y", 0.346, 0.4429, 0.4492], ["O", 0.2231, 0.2362, 0.4823], ["Y", 0.7935, 0.9113, 0.4237], ["Y", 0.62, 0.5803, 0.6169], ["Si", 0.2997, 0.9985, 0.7021], ["O", 0.5832, 0.7581, 0.5757], ["Y", 0.0087, 0.2598, 0.6856], ["Y", 0.4054, 0.8634, 0.4263], ["O", 0.8695, 0.1384, 0.455], ["O", 0.3347, 0.432, 0.342], ["O", 0.9392, 0.6186, 0.4745], ["Si", 0.7462, 0.8471, 0.7099], ["Y", 0.3748, 0.2389, 0.5664], ["O", 0.4709, 0.4015, 0.7872], ["O", 0.2942, 0.1274, 0.3659], ["O", 0.004, 0.0682, 0.2564], ["Y", 0.9536, 0.8021, 0.5311], ["H", 0.3048, 0.1164, 0.2171], ["H", 0.6328, 0.0189, 0.2033], ["H", 0.9997, 0.4138, 0.2037], ["H", 0.0448, 0.063, 0.2222], ["H", 0.2188, 0.7005, 0.8706], ["H", 0.5037, 0.9582, 0.8458], ["H", 0.3788, 0.6909, 0.9233], ["H", 0.1987, 0.4111, 0.8852]]}, "structure_after_r2scan": {"lattice_angstrom": [[11.0, 0.0, 0.0], [-5.5, 9.526, 0.0], [0.0, 0.0, 24.391]], "sites_fractional": [["Mo", 0.1269, 0.6002, 0.0507], ["S", 0.7936, 0.2664, 0.9855], ["S", 0.792, 0.2635, 0.1135], ["Mo", 0.2931, 0.9333, 0.0517], ["S", 0.9602, 0.5998, 0.9866], ["S", 0.9597, 0.5987, 0.1148], ["Mo", 0.1266, 0.0993, 0.0504], ["S", 0.7942, 0.7648, 0.9865], ["S", 0.7945, 0.7679, 0.115], ["Mo", 0.2946, 0.4329, 0.0509], ["S", 0.9612, 0.0997, 0.9856], ["S", 0.9592, 0.0993, 0.114], ["Mo", 0.4592, 0.7647, 0.05], ["S", 0.1284, 0.4344, 0.9866], ["S", 0.1263, 0.4323, 0.1143], ["Mo", 0.4605, 0.2662, 0.0509], ["S", 0.1269, 0.9322, 0.9867], ["S", 0.1262, 0.9335, 0.1154], ["Mo", 0.628, 0.5994, 0.0515], ["S", 0.2942, 0.2663, 0.9866], ["S", 0.2932, 0.2655, 0.1148], ["Mo", 0.7941, 0.9325, 0.0495], ["S", 0.4625, 0.5976, 0.9874], ["S", 0.4606, 0.5998, 0.1151], ["Mo", 0.6263, 0.0989, 0.0492], ["S", 0.2923, 0.7681, 0.9876], ["S", 0.2939, 0.7658, 0.1151], ["Mo", 0.7937, 0.4321, 0.0504], ["S", 0.458, 0.0991, 0.9864], ["S", 0.462, 0.0999, 0.1148], ["Mo", 0.9605, 0.7662, 0.051], ["S", 0.6269, 0.4329, 0.9867], ["S", 0.6279, 0.4322, 0.1151], ["Mo", 0.9599, 0.2657, 0.0498], ["S", 0.626, 0.9313, 0.9852], ["S", 0.6264, 0.9319, 0.1124], ["Y", 0.7026, 0.5011, 0.489], ["O", 0.8413, 0.4944, 0.6648], ["O", 0.6797, 0.7388, 0.4817], ["O", 0.2226, 0.6735, 0.5957], ["O", 0.9952, 0.5576, 0.3533], ["O", 0.1371, 0.5045, 0.6951], ["O", 0.1454, 0.2089, 0.7286], ["O", 0.228, 0.0464, 0.5493], ["Y", 0.8506, 0.8618, 0.293], ["O", 0.7463, 0.3428, 0.4429], ["Y", 0.8378, 0.4751, 0.2922], ["O", 0.0606, 0.3193, 0.3362], ["Y", 0.1127, 0.5233, 0.7882], ["O", 0.7954, 0.752, 0.3735], ["O", 0.0696, 0.8277, 0.613], ["Y", 0.8751, 0.185, 0.2847], ["O", 0.7693, 0.1824, 0.6835], ["O", 0.4543, 0.4801, 0.5489], ["Y", 0.2665, 0.9388, 0.3102], ["Y", 0.3172, 0.9166, 0.5838], ["Y", 0.2453, 0.0489, 0.4551], ["O", 0.5399, 0.3775, 0.6473], ["Y", 0.2168, 0.2413, 0.3227], ["O", 0.4778, 0.1022, 0.4539], ["O", 0.9575, 0.2813, 0.7777], ["Y", 0.0849, 0.0271, 0.6424], ["O", 0.32, 0.1039, 0.6554], ["O", 0.027, 0.8232, 0.3045], ["O", 0.7415, 0.7153, 0.6991], ["O", 0.552, 0.0544, 0.5896], ["O", 0.133, 0.4239, 0.5274], ["Y", 0.5748, 0.5816, 0.3506], ["O", 0.4173, 0.5466, 0.6652], ["O", 0.4395, 0.0865, 0.7467], ["O", 0.7777, 0.281, 0.3338], ["Si", 0.7967, 0.8257, 0.8306], ["O", 0.6138, 0.8671, 0.6913], ["O", 0.6373, 0.4338, 0.3192], ["Y", 0.0259, 0.1984, 0.5265], ["O", 0.2381, 0.0838, 0.8318], ["O", 0.8838, 0.999, 0.682], ["O", 0.6126, 0.3149, 0.5451], ["O", 0.5342, 0.4501, 0.429], ["Y", 0.7238, 0.0076, 0.6134], ["O", 0.3116, 0.7676, 0.2864], ["O", 0.4898, 0.0179, 0.3463], ["O", 0.4013, 0.6721, 0.4995], ["O", 0.3441, 0.6343, 0.7773], ["O", 0.6904, 0.3399, 0.7806], ["Y", 0.0601, 0.6548, 0.6621], ["Y", 0.7828, 0.5466, 0.7446], ["Y", 0.4425, 0.5719, 0.836], ["O", 0.9276, 0.9928, 0.5727], ["Y", 0.5645, 0.2427, 0.3778], ["O", 0.7825, 0.6315, 0.5634], ["Y", 0.0829, 0.8425, 0.8117], ["Y", 0.6743, 0.1661, 0.5036], ["O", 0.6917, 0.0232, 0.2369], ["O", 0.3091, 0.8608, 0.6809], ["Y", 0.229, 0.5781, 0.3408], ["O", 0.614, 0.9303, 0.4855], ["Y", 0.0993, 0.1675, 0.8147], ["O", 0.4627, 0.7347, 0.3765], ["O", 0.6519, 0.7399, 0.8634], ["Y", 0.2888, 0.5114, 0.5887], ["Y", 0.9892, 0.7415, 0.3927], ["O", 0.1869, 0.2723, 0.6175], ["O", 0.8421, 0.2144, 0.5724], ["O", 0.2021, 0.3884, 0.8514], ["O", 0.2166, 0.8606, 0.3944], ["O", 0.631, 0.726, 0.2791], ["O", 0.1479, 0.7012, 0.8494], ["Y", 0.4641, 0.2109, 0.8181], ["O", 0.9198, 0.3801, 0.2325], ["O", 0.8467, 0.7173, 0.8081], ["O", 0.5866, 0.1032, 0.848], ["O", 0.27, 0.8481, 0.4992], ["Y", 0.6891, 0.2941, 0.6279], ["Y", 0.1424, 0.6223, 0.5018], ["Y", 0.7253, 0.1692, 0.771], ["Y", 0.3649, 0.3427, 0.7011], ["O", 0.1488, 0.9396, 0.7291], ["O", 0.0037, 0.931, 0.4509], ["O", 0.0139, 0.6416, 0.7535], ["Y", 0.3889, 0.7135, 0.6974], ["O", 0.2738, 0.1251, 0.2561], ["O", 0.7624, 0.9021, 0.7781], ["O", 0.1702, 0.5275, 0.4262], ["Si", 0.5692, 0.7737, 0.5127], ["Y", 0.5415, 0.8673, 0.3014], ["O", 0.7884, 0.9949, 0.3406], ["O", 0.9468, 0.9558, 0.8518], ["O", 0.3502, 0.6537, 0.8955], ["Y", 0.9375, 0.3551, 0.4041], ["Y", 0.3455, 0.4624, 0.4562], ["O", 0.239, 0.2477, 0.4844], ["Y", 0.8033, 0.9322, 0.4267], ["Y", 0.6245, 0.6023, 0.6179], ["Si", 0.3081, 0.9986, 0.706], ["O", 0.5897, 0.7818, 0.5795], ["Y", 0.0063, 0.2736, 0.6877], ["Y", 0.4177, 0.8831, 0.4278], ["O", 0.8838, 0.1615, 0.456], ["O", 0.3419, 0.4538, 0.3485], ["O", 0.9524, 0.6405, 0.4777], ["Si", 0.7532, 0.8657, 0.713], ["Y", 0.3882, 0.263, 0.5673], ["O", 0.4493, 0.3964, 0.7868], ["O", 0.3074, 0.1451, 0.3698], ["O", 0.0172, 0.0912, 0.2629], ["Y", 0.9587, 0.8209, 0.535], ["H", 0.3177, 0.1564, 0.2208], ["H", 0.6679, 0.0192, 0.1988], ["H", 0.9816, 0.418, 0.2016], ["H", 0.0896, 0.0837, 0.2422], ["H", 0.2232, 0.7068, 0.8727], ["H", 0.5456, 0.0137, 0.866], ["H", 0.4268, 0.7424, 0.9075], ["H", 0.1865, 0.4109, 0.8882]]}, "definitions": "The barrier for holes is the channel's valence edge less the insulator's, and that for electrons is the insulator's conduction edge less the channel's. By our own rule, the glass's valence edge passes over one filled level for every 20 anions, which in oxides usually puts it 0.2 to 0.7 eV under the highest, and with nitrogen can put it further. Its conduction edge passes over up to as many empty levels that are spread over fewer than ten atoms.", "run_times": ["r²SCAN and HSE06 on the channel in our DFT code, 2 runs (3 to 12 atoms): 8 to 30 s each on 16 vCPUs (AMD EPYC, Intel Xeon).", "melt, quench and vibrations of the glass with PET-MAD, 6 runs (102 atoms): 940 to 2,115 s each on 4 vCPUs (AMD EPYC, Intel Xeon).", "r²SCAN relaxation of the glass in our DFT code, 6 runs (102 atoms): 167 to 469 s each on 16 vCPUs (AMD EPYC, Intel Xeon).", "levels of the glass in our DFT code, once with HSE06 and twice with dielectric-dependent PBE0, 6 runs (102 atoms): 212 to 444 s each on 16 vCPUs (AMD EPYC, Intel Xeon).", "melt and quench of the film with PET-MAD, 16 runs (119 atoms): 603 to 2,166 s each on 4 vCPUs (AMD EPYC, Intel Xeon).", "relaxation of the sheet on the film with PET-MAD and D3, 16 runs (155 atoms): 311 to 675 s each on 4 vCPUs (AMD EPYC).", "r²SCAN+rVV10 relaxation of the stack in our DFT code, 16 runs (155 atoms): 56 to 250 s each on 16 vCPUs (AMD EPYC, Intel Xeon)."]}